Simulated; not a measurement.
{"formula": "MgNi2Sn", "space_group": "Fm-3m", "property": "dilute substitutional solute", "of": {"solute": "Cu"}, "method": {"name": "r²SCAN supercell, relaxed in a fixed cell and corrected for its strain", "program": "dft", "known_error": "In pure non-magnetic metals, plain r²SCAN missed 22 measured heats of solution by 0.13 eV on average and up to 0.5, 32 changes of volume by 0.6 Å³ and up to 3.8, with transition metals' the worst, and 18 bindings with a vacancy by 0.07 eV and up to 0.2, and all three heats at saturation were 0.3 to 0.7 eV too high; no compound was checked."}, "notes": ["One atom of Cu took the place of one of Mg or Ni or Sn in a supercell of 64 atoms that repeats every 10.6 Å, and the atoms were relaxed in the fixed cell. Each of three unlike sites was calculated.", "The values leave out spin–orbit coupling."], "structure": {"cell": {"a": 6.11}, "sites": [["Mg", "4a", 0, 0, 0], ["Ni", "8c", 0.25, 0.25, 0.25], ["Sn", "4b", 0.5, 0.5, 0.5]], "relaxed_in": "r²SCAN", "starting_structure": "a measured one from the Crystallography Open Database"}, "values": {"replaces": "Mg", "heat_of_solution_from_its_element_eV": 0.25, "chemical_potential_of_the_replaced_atom_for_that_heat_from_its_element_eV": -0.43, "heat_of_solution_at_saturation_eV": 0.25, "change_of_volume_Å3_per_solute_atom": -5.1}, "ground_state": {"method": "r²SCAN", "program": "dft", "energy_above_hull_meV_per_atom": 14, "magnetic_order": "none"}, "notes_on_the_results": {"notes": ["Its heat of solution on Mg is 0.25 eV, counted from fcc Cu (space group Fm-3m). That is for the growth of the host that favours the solute most, with a chemical potential, counted from the element at 0 K, of −0.43 eV for Mg, in equilibrium with solid Ni₃Sn₂ from the Materials Project and solid Mg₂Ni₃Sn₂ from OQMD. The heat would be 0.32 eV on Ni and 0.64 eV on Sn, in the growth that favours each. None of the compounds of Cu that were calculated would form first in that growth, so the heat at saturation is the same. The higher the heat at saturation, the less dissolves.", "With the Cu on Mg, relaxing moves the nearest atoms: 8 Ni by 0.09 Å inwards; 6 Sn by under 0.01 Å. The Cu stays on the site, and as nearest neighbours has 8 Ni at 2.56 Å and 6 Sn at 3.06 Å. By the cell's stress and the host's bulk modulus, each atom of Cu would shrink the crystal by 5.1 Å³, or 35% of a mean atom's volume. The Cu has next to no moment.", "On Ni the Cu would change the volume by +2.6 Å³, and has 4 Mg at 2.66 Å, 4 Sn at 2.68 Å and 6 Ni at 3.06 Å. On Sn it would change the volume by −8.3 Å³, and has 8 Ni at 2.59 Å and 6 Mg at 2.99 Å.", "No site between the atoms was calculated. Each cell was relaxed again after the Cu had been pushed 0.3 Å off its place, so that no symmetry could hold it. That gained no more than 0.02 eV. A lower form may still have been missed. Zero-point motion and the entropy of vibrations are left out."]}, "run_times": {"this_property": ["Choice of a supercell: 4 s on 16 vCPUs (Intel Xeon).", "r²SCAN single point, 3 runs (4 atoms, 3,456 k-points): 8 to 9 s each on 4 vCPUs (AMD EPYC), summing to 25 s.", "r²SCAN single point, 6 runs (64 atoms): from 27 s (3×3×3 k-mesh, spin-polarised) to 1.9 min (6×6×6 k-mesh) on 16 vCPUs, summing to 7.0 min.", "r²SCAN relaxation in a fixed cell, 9 runs (64 atoms, 3×3×3 k-mesh): from 15 s (3 steps) to 2.1 min (5 steps) on 16 vCPUs (AMD EPYC), summing to 7.6 min.", "Together these used 4.0 vCPU-hours.", "Its runs, timed or not, include those on the perfect crystal, but not any shared ones behind its elements' energies and its competing phases."]}}